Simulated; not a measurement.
{"fragment": "CH2CCH", "formula": "C3H3", "face": "CoSi₂(111)", "about": "Part of a network of reactions for the thermal atomic layer deposition of CoSi2 on itself. The slab was cut from the crystal at rev-vdW-DF2's lattice (a = 5.349 Å), and is 10.7 Å thick, with its lowest 50% of atoms held and Si outermost. In rev-vdW-DF2 it had the lowest surface energy of 18 endings of 9 low-index faces that aren't polar, each in its smallest cell, at chemical potentials midway between those of the film's equilibria with its two neighbouring solids. In rev-vdW-DF2's tests of this slab with Cl, CO and an adatom, a finer k-mesh than the energies' moved an energy of adsorption by up to 0.02 eV (1.6%), a wider cell (where the site was the same) by 0.01 eV (1.2%), and more held layers by 0.09 eV (7.5%), where the percentages are of those energies' mean size.", "method": "Plane-wave PAW DFT. rev-vdW-DF2 made the structures and vibrations, from starts that learned potentials proposed, and r²SCAN+rVV10, optB88-vdW and RPBE are single points on those structures. optB88-vdW is close kin to rev-vdW-DF2, so their agreement shows little, and RPBE has no dispersion, so it binds large fragments too weakly. A star marks what is adsorbed. Each fragment is alone in its cell on a clean face, where a film that grows is crowded and rough. Energies are electronic, with no zero-point energy unless they say so. The slab is Co36Si72, with its lowest 54 atoms held, in a cell of 1.12 nm² by 27.5 Å, with a dipole correction. Its k-mesh is 2×2 shifted for structures and 3×3 shifted for energies, which are extrapolated from a Gaussian smearing of 0.2 eV. Each energy had a search for lower electronic states. rev-vdW-DF2's also tested for a magnet, and the other methods have spin only where it found one. Free molecules and solids were relaxed in rev-vdW-DF2 too, in cells and meshes of their own, and each method has one cutoff for them and the slab. Atoms count as bonded within 1.22 times the sum of their covalent radii plus 0.1 Å, and hollows of different stacking aren't told apart. Wavenumbers are with the slab held still, so by the reduced mass the stretch of a bond to one of its atoms is too low, by up to about half where that atom is much the lighter.", "search": "The learned potential PET-MAD relaxed 112 starts, which were made by docking it at random sites. It then tried 64 changes to the lowest. Another learned potential relaxed 144 more starts. DFT relaxed 5 of the proposed structures.", "known_errors": ["Against 9 binding energies of H, O and small molecules on Ru, Rh and Ir, derived from measurements, the mean absolute error was 0.33 eV (29% of the mean size) in rev-vdW-DF2, 0.49 (43%) in r²SCAN+rVV10, 0.33 (29%) in optB88-vdW and 0.29 (25%) in RPBE. In rev-vdW-DF2, all of them were too strong. RPBE's error is mostly that of NH₃ and two alkanes, which it binds too weakly or not at all. In rev-vdW-DF2, 7 differences between them of over 0.2 eV (0.61 on average) were 25% off, and 100% had the right sign. So rev-vdW-DF2 missed our pass mark (0.2 eV and 25%, with differences under 50% off and 85% right in sign). Trends between faces are barely tested. No measured case had a halogen, a precursor or a large ligand, or was on Mo or a compound.", "A random 75 early fragments were searched again, about three times as hard and from another seed. In rev-vdW-DF2 that found a state over 0.1 eV lower (3% of a mean formation energy) in 6 of them, by at most 0.8 eV. The larger ones among them had had about 50 to 65 starts on PET-MAD, where later ones have 112."], "first_starts_that_became_something_else_on_PET-MAD": {"cyclo[CCH2CH]*": 1}, "formation_energy_eV": {"reaction": "3 CH4(g) → CH2CCH* + 4.5 H2(g)", "rev-vdW-DF2": 3.43, "r²SCAN+rVV10": 3.7, "optB88-vdW": 3.45, "RPBE": 4.45, "range": "1.02 eV, 27% of their mean size (0.27 eV without RPBE)", "signs": "agree"}, "in_rev-vdW-DF2": {"bonded": "C to 1 Co and 1 Si (×2); C to 1 Si", "bonds_to_the_slab_Å": {"C1–Si(s)": [1.85], "C1–Co(s)": [2.11], "C3–Si(s)": [1.94], "C3–Co(s)": [2.05], "C4–Si(s)": [1.99]}, "own_bonds_Å": {"C1–H2": 1.1, "C1–C3": 1.42, "C3–C4": 1.52, "C4–H5": 1.1, "C4–H6": 1.1}, "bader_charge_e": -1.95, "bader_charges_e": {"C1": -0.81, "H2": 0.04, "C3": -0.7, "C4": -0.53, "H5": 0.03, "H6": 0.03}, "work_function_eV": {"clean": 5.15, "with_it": 4.81}, "d_band_centre_of_the_bonded_atoms_when_clean_eV": -1.26, "largest_move_of_a_slab_atom_Å": 0.32, "poses_and_their_eV_above_it_on_the_structures_mesh": [["C to 1 Co and 1 Si (×2); C to 1 Si", 0.0], ["C to 1 Co and 1 Si; C to 1 Co and 2 Si; C to 1 Si", 0.3], ["C to 1 Si (×2); C to 1 Co and 2 Si", 0.37], ["C to 1 Co and 1 Si (×2); C to 1 Si", 0.4], ["C to 1 Co and 1 Si; C to 1 Si", 0.41]], "structure_Å": "C1 0.00 0.00 1.22; H2 0.59 0.77 1.75; C3 -1.40 0.23 1.24; C4 -1.73 1.60 1.82; H5 -1.20 1.80 2.76; H6 -2.80 1.81 1.94; Co(s) -0.77 0.42 -0.70; Si(s) 1.08 -0.90 0.02; Si(s) -2.69 -0.75 0.18; Si(s) -1.06 2.59 0.23"}, "run_times": ["a search for a fragment's poses with the learned potential PET-MAD (114 atoms): 717 s on 16 vCPUs (AMD EPYC).", "relaxations with a learned potential, and not DFT (114 atoms): 12 s on one shared H100.", "rev-vdW-DF2 relaxation of a slab, 6 runs (108 to 114 atoms): 32 to 221 s each on 16 vCPUs (AMD EPYC).", "rev-vdW-DF2 single point on a slab, with a search for lower electronic states, 3 runs (108 to 114 atoms): 19 to 381 s each on 16 vCPUs (AMD EPYC).", "r²SCAN+rVV10 single point on a slab, with a search for lower electronic states, 2 runs (108 to 114 atoms): 115 to 331 s each on 16 vCPUs (AMD EPYC).", "optB88-vdW single point on a slab, with a search for lower electronic states, 2 runs (108 to 114 atoms): 45 to 71 s each on 16 vCPUs (AMD EPYC).", "RPBE single point on a slab, with a search for lower electronic states, 2 runs (108 to 114 atoms): 34 to 69 s each on 16 vCPUs (AMD EPYC).", "rev-vdW-DF2 force constants of an adsorbate by finite differences in the DFT code (114 atoms): 996 s on 16 vCPUs (AMD EPYC)."]}